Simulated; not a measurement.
{"formula": "Ag2CO3", "space_group": "C2/c", "property": "relaxed structure and formation energy", "method": {"name": "r²SCAN", "program": "dft", "known_error": "On oxides and halides in our tests, it missed measured formation enthalpies by 0.07 eV per atom and volumes by 1% on average. Its competing phases and elements may have used any of our builds. Put on one zero, their energies agreed within 0.13 meV per atom in nine of ten, but about one magnetic run in fifty ended in another state."}, "notes": ["In our tests the cohesive energies of 22 transition metals missed by 0.4 eV per atom on average, and a compound carries its elements' errors in proportion.", "A label such as O1 counts that element's sites, in the structure's order.", "The formation energy is relative to fcc Ag, graphite and O₂ molecules.", "r²SCAN puts Cu's and Ag's filled d levels too high, so such a compound's gap is typically 0.8 to 1.5 eV too narrow, and can close."], "caution": "Some of these results are doubtful; see the notes after them.", "values": {"formation_energy_eV_per_atom": -0.799, "energy_above_hull_meV_per_atom": 51, "cohesive_energy_eV_per_atom": 4.45, "band_gap_eV": 0.69, "gap_is_direct": false, "least_direct_gap_eV": 1.3, "density_g_per_cm3": 5.92, "volume_Å3_per_atom": 12.89, "magnetic_order": "none", "dimensions_of_bonding": 3, "is_polar": false, "nearest_neighbours_Å": {"C–O": 1.28, "Ag–O": 2.27}, "neighbours": {"Ag": "5 O (4 at 2.27 to 2.61 and 1 at 2.94 Å) and 2 Ag at 2.89 and 2.95 Å [1 more O at 3.36 Å]", "C": "3 O (1 at 1.28 and 2 at 1.29 Å)", "O1": "1 C at 1.28 Å and 4 Ag (2 at 2.32 and 2 at 2.94 Å)", "O2": "1 C at 1.29 Å and 3 Ag (1 at 2.27, 1 at 2.33 and 1 at 2.61 Å)"}, "shortest_distances_of_other_pairs_Å": {"Ag–C": 3.21}, "lowest_mixture_of_other_formulas": [{"formula": "Ag3(CO3)2", "space_group": "P-1", "share_of_atoms": 0.917, "formation_energy_eV_per_atom": -0.864, "structure_is_from": "Alexandria"}, {"formula": "Ag", "share_of_atoms": 0.083}], "energy_above_that_mixture_meV_per_atom": -7}, "measured": ["Measured on Ag2CO3 (monoclinic, P21/m): band gap 2.5 eV.", "Measured on Ag2CO3 (monoclinic, P21/m): density 6.077 g/cm³ (293 K).", "Measured on Ag2CO3 (P21/m): density 6077 kg/m³ (298 K).", "Measured on Ag2CO3 (P21/m): density 6.077 g/cm³ (given as specific gravity).", "Measured on Ag2CO3 (P21/m): formation enthalpy -505.8 kJ/mol (298 K).", "Measured on Ag2CO3 (P21/m): formation enthalpy -505.9 kJ/mol (298 K).", "Measured on Ag2CO3 (P21/m): formation enthalpy -505.8 kJ/mol, or -0.8737 eV/atom (298 K).", "Measured on Ag2CO3 (P21/m): volume 12.57 Å³/atom (diffraction)."], "structure": {"cell": {"a": 9.43, "b": 5.965, "c": 6.411, "beta": 120.91}, "sites": [["Ag", "8f", 0.1484, 0.0533, 0.237], ["C", "4e", 0, 0.5338, 0.25], ["O", "4e", 0, 0.7482, 0.25], ["O", "8f", 0.1321, 0.4251, 0.3003]], "relaxed_in": "r²SCAN", "before_relaxation": {"source": "a calculated one from the Open Quantum Materials Database", "space_group": "C2/c", "cell": {"a": 9.511, "b": 5.785, "c": 5.988, "beta": 114.54}, "sites": [["Ag", "8f", 0.1538, 0.0343, 0.2094], ["C", "4e", 0, 0.5128, 0.25], ["O", "4e", 0, 0.7358, 0.25], ["O", "8f", 0.1296, 0.3995, 0.3348]]}}, "notes_on_the_results": {"notes": ["DFT reaches this structure both by itself and after a learned potential has taken the relaxation's first steps. No distortion of lower symmetry was looked for, except any that an order of spins or orbitals brings, so the crystal may be unstable against one.", "The hull is built from a list of measured and predicted phases of these elements, in the same method. Most of those were relaxed by a learned potential and then loosely by DFT, which in a few left the potential's cell as it was. Where a further search of such a phase's structure and magnetic order ended lower and lowers the hull, that result counts.", "With a gap as narrow as this crystal's, r²SCAN can put the wrong valley lowest, as it does in Ge.", "Through its 5 O, Ag shares edges with 4 Ag, and corners with 4 Ag (Ag–O–Ag 77 to 132°) and 5 C. Through its 3 O, C shares corners with 10 Ag.", "The crystal lies 51 meV per atom above another structure of this formula, a measured one (COD 1007035) in space group P2_1/m. That structure has a formation energy of −0.850 eV per atom and 12.5 Å³ per atom, and is listed with 12 atoms in its primitive cell. On its own mesh of k-points, that structure's gap is 0.8 eV in r²SCAN (a full calculation, which looks between those k-points, may find it up to 1 eV narrower, or closed).", "No lower state came from starting with parallel or opposed spins.", "The band gap is indirect, from the zone-boundary point k = (1, 0, 0) to Γ. The least direct gap lies at Γ. Here k is in the reciprocal axes of the conventional cell."]}, "run_times": {"relaxation_and_ground_state": ["The learned potential PET-MAD, first guess at the structure, which DFT may not use (12 atoms): 14 s on 4 vCPUs (AMD EPYC).", "r²SCAN single point, 7 runs (12 atoms): from 10 s (72 k-points, light settings) to 24 s (288 k-points) on 4 vCPUs, summing to 1.8 min.", "r²SCAN relaxation (12 atoms, 120 k-points, 8 steps): 10 s on 16 vCPUs (AMD EPYC).", "r²SCAN relaxation, 2 runs (12 atoms, 60 k-points): 13 s (2 steps) and 31 s (8 steps) on 4 vCPUs (AMD EPYC).", "r²SCAN single point with band energies (12 atoms, 144 k-points, bands at 222 k-points): 9 s on 16 vCPUs (AMD EPYC).", "r²SCAN single point with band energies (12 atoms, 144 k-points, bands at 30 k-points): 18 s on 4 vCPUs (AMD EPYC).", "Together these used 17 vCPU-minutes."]}}